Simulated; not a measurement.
{"film": "amorphous TiSi₂O₆", "guest": "Sb", "method": "Plane-wave PAW DFT in our DFT code, at Γ, in fixed periodic cells with one added atom of the guest. Many starts were proposed by a learned potential, and r²SCAN found every structure here, with a cutoff of 330 eV, coarse grids and a held total spin. Energies are single points at those structures, with a free spin and the program's search for lower electronic states, in r²SCAN, r²SCAN+rVV10 and PBEsol at 570 eV, and in HSE06 and DD-PBE0 at 510 eV. (The cutoffs are smooth, and the program's warnings quote their upper ends, 10% higher.) Another method may prefer another site, spin or path than r²SCAN's. DD-PBE0 is PBE0 with 1/ε∞ of exact exchange, here 0.37. A full shell with a wide gap was tested for a magnetic state only in r²SCAN. There is no spin–orbit coupling, and no thermal or zero-point term. A cell's highest filled and lowest empty Kohn–Sham levels are given where they lie at the guest, shifted for its images, which can put them outside the gap.", "cells": "The film is modelled by 5 periodic cells, with no surface, which were chosen from 8 for a low energy and a wide gap. They were quenched from the melt, with springs to keep hot anions from pairing: 3 by the learned potential NEP89, under 1 GPa, at a median of about 10 K/ps and 2 by the learned potential PET-MAD-S 1.6 at a median of about 300 K/ps. The learned potential PET-MAD-S 1.6 then annealed each briefly and kept whichever of 210 or more local disturbances lowered it, and r²SCAN+rVV10 relaxed it to zero stress. This record uses 2 of them.", "check_against_measurements": "We found no measured energy of solution or charge level to check these against. Ten ions' bonds in silica, two silicate glasses and As₂Se₃ were a mean of 3.7% from those in X-ray absorption, and mostly too long, which missed our mark of 3%. The measured ions have compensating charges nearby, which these lack, and six are in a glass of another composition.", "known_errors": "Cells scatter by a median 0.14 eV, and in 10 trials another seed's first search moved the stablest energy by a mean of 0.15 eV (each about 6% of a typical one), and at worst by 0.65 eV. In cells four times as large, 9 energies at charge +1 moved by a mean of 0.02 eV (about 1%), 16 at +2 by 0.10 eV (2%), and 10 at higher charges by 0.25 eV (5%), and at worst by 0.53 eV. About a tenth of charged sites have a potential that is centred away from the guest, and can be further off. VASP's r²SCAN, at the same structures, differed from 21 energies of solution by a mean of 0.04 eV (1.5%). A search twice as hard found a site over 0.1 eV lower for 16 of 81 charges, and ended that much higher for 3. Real films have rarer and deeper sites, and other defects, than a few small cells do, and their density may differ.", "film_alone": {"atoms_in_a_cell": {"O": 72, "Si": 24, "Ti": 12}, "density_g_per_cm3": 2.47, "r²SCAN_permittivity_at_Γ_as_a_median_of_three_cells": {"static": 5.7, "optical": 2.7}, "gap_at_Γ_eV": {"r²SCAN": 3.78, "r²SCAN+rVV10": 3.78, "PBEsol": 3.38, "HSE06": 5.08, "DD-PBE0": 7.1}}, "definitions": "An energy of solution is that of moving one atom from its own crystal (rhombohedral Sb, relaxed in each semilocal method on a dense mesh), or from the vacuum, to the lowest site found in a cell. Any electrons go to or from the middle of that method's gap. A real contact sets another Fermi level, and each eV higher adds the charge × 1 eV, so a negative energy needn't mean that the metal dissolves. A charge is the whole cell's, and needn't be the guest's oxidation state. Its images are corrected by Kumagai and Oba's scheme. Charges from −1 to +3 were tried. A learned potential relaxed over 100 starts in a cell, in its voids and its bonds, and at each charge r²SCAN relaxed the lowest few and some others. In cell 1 r²SCAN also started from low sites found there for Ir, Fe and In. In cell 2 r²SCAN also started from low sites found there for Pt, Sc and Au. The guest replaces no atom, so a slow reaction with the film could end lower. A charge has values only if r²SCAN leaves no loose electron, hole or spin in the film in at least half of the cells, though the film's own bonds may take up or give a pair of electrons. A level under 0 or over the gap lies in a band. Two of the film's atoms count as bonded up to 0.33 Å over their covalent radii's sum, unless both are Si, Ge, B or P and they share two or more N, O or C neighbours. A bond is listed as broken or made only if their distance also changes by over 0.5 Å, and a metal's contacts with metals, Si or Ge aren't listed.", "stablest_charge_at_mid-gap": {"r²SCAN": "+3", "r²SCAN+rVV10": "+3", "PBEsol": "+3", "HSE06": "+3", "DD-PBE0": "+3"}, "its_mean_energy_of_solution_eV": {"from_its_crystal": {"r²SCAN": 0.41, "r²SCAN+rVV10": 0.24, "PBEsol": 0.59}, "from_the_free_atom": {"r²SCAN": -2.13, "r²SCAN+rVV10": -2.55, "PBEsol": -2.51, "HSE06": -2.13, "DD-PBE0": -2.41}}, "references'_moments_μB": {"the_free_atom": 3.0}, "mean_charge_levels_over_the_valence_edge_eV": {"r²SCAN": {"+3/−1": 2.77}, "r²SCAN+rVV10": {"+3/−1": 2.77}, "PBEsol": {"+3/−1": 2.56}, "HSE06": {"+3/−1": 3.56}, "DD-PBE0": {"+3/−1": 4.7}}, "methods_agree_on": {"the_stablest_charge": true, "the_sign_from_its_crystal": true, "the_sign_from_the_free_atom": true}, "by_charge": {"−1": {"mean_from_its_crystal_eV": {"r²SCAN": 3.92, "r²SCAN+rVV10": 3.75, "PBEsol": 4.08}, "mean_from_the_free_atom_eV": {"r²SCAN": 1.38, "r²SCAN+rVV10": 0.96, "PBEsol": 0.98, "HSE06": 1.96, "DD-PBE0": 2.19}, "r²SCAN_lowest_sites": {"cell 1": {"from_its_crystal_eV": 3.73, "charge_correction_in_that_eV": 0.25, "film's_bonds_changed": "none", "neighbours_Å": "O 2.25, O 2.37, Ti 2.67", "guest's_Bader_charge_e": 0.16, "cell's_moment_μB": 0, "highest_filled_level": {"over_the_film's_valence_edge_eV": 2.98, "share_on_the_guest": 0.47}, "atoms_within_3.6_Å_of_the_guest_xyz": "O -0.46 -1.79 1.27; O -0.71 1.07 -2.00; Ti -2.37 0.66 -1.04; Ti -0.02 -2.73 -0.43; O -3.23 -0.40 0.20; O 1.78 -2.71 -0.39; O -1.10 2.79 1.79; O -2.69 2.29 -0.29; Ti 0.48 1.54 -3.19; O 2.80 -1.43 1.73"}, "cell 2": {"from_its_crystal_eV": 4.11, "charge_correction_in_that_eV": 0.23, "film's_bonds_changed": {"broken": {"Ti–O": 2}, "made": {"Ti–O": 4}}, "neighbours_Å": "Ti 2.72", "guest's_Bader_charge_e": -0.1, "cell's_moment_μB": 2.0, "guest's_Hirshfeld_moment_μB": 1.46, "highest_filled_level": {"over_the_film's_valence_edge_eV": 3.18, "share_on_the_guest": 0.62}, "atoms_within_3.6_Å_of_the_guest_xyz": "Ti -2.69 -0.15 0.41; O -0.22 -0.73 3.04; O 0.74 -0.39 -3.09; O -1.04 1.68 -2.76; O 0.36 -3.20 1.42; O 1.52 3.18 0.00"}}}, "+3": {"mean_from_its_crystal_eV": {"r²SCAN": 0.41, "r²SCAN+rVV10": 0.24, "PBEsol": 0.59}, "mean_from_the_free_atom_eV": {"r²SCAN": -2.13, "r²SCAN+rVV10": -2.55, "PBEsol": -2.51, "HSE06": -2.13, "DD-PBE0": -2.41}, "r²SCAN_lowest_sites": {"cell 1": {"from_its_crystal_eV": 0.49, "charge_correction_in_that_eV": 1.84, "film's_bonds_changed": {"broken": {"Ti–O": 3}, "made": {"Ti–O": 5}}, "neighbours_Å": "O 1.92, O 2.03, O 2.10", "guest's_Bader_charge_e": 2.07, "cell's_moment_μB": 0, "highest_filled_level": {"over_the_film's_valence_edge_eV": -1.6, "share_on_the_guest": 0.22}, "atoms_within_3.6_Å_of_the_guest_xyz": "O -1.77 -0.75 0.01; O 0.57 -0.70 1.82; O 0.61 -1.94 -0.51; O 1.28 -0.30 -2.31; Si 0.79 -1.83 -2.14; O 1.68 1.72 1.68; O -2.10 1.84 -1.15; Si 1.37 0.20 2.96; Ti 0.78 -3.01 1.38; Si -3.29 -0.76 0.56; O -0.68 -1.98 -2.81"}, "cell 2": {"from_its_crystal_eV": 0.33, "charge_correction_in_that_eV": 1.84, "film's_bonds_changed": {"broken": {"Ti–O": 2}, "made": {"Ti–O": 5}}, "neighbours_Å": "O 1.92, O 2.05, O 2.11", "guest's_Bader_charge_e": 2.1, "cell's_moment_μB": 0, "atoms_within_3.6_Å_of_the_guest_xyz": "O -0.22 -1.62 -1.02; O 2.00 -0.33 0.27; O -0.10 1.22 -1.72; O -2.78 0.40 -1.47; Si 2.92 0.60 1.30; O 2.02 1.66 2.11; O -2.73 -0.69 1.90; Si -0.55 -3.20 -1.06; O -0.47 -0.89 3.36; Si 0.08 2.81 -2.13"}}}}, "charges_with_no_value": {"0": "In r²SCAN an electron lies in the film, away from the guest, in most or all of the cells.", "+1": "In r²SCAN an electron lies in the film, away from the guest, in most or all of the cells.", "+2": "In r²SCAN an electron lies in the film, away from the guest, in most or all of the cells."}, "doubts": ["The cells are too small for a higher charge, which may be stabler."], "notes_on_the_results": {"doubts": ["The search found the cell lower at mid-gap at charge +2, which has no value."]}, "run_times": ["the guest's starting places, by geometry alone, 2 runs: 9 s each on 4 vCPUs (AMD EPYC 9755).", "relaxations with a learned potential, and not DFT, 20 runs (109 atoms): 3 to 21 s each on one shared H100.", "relaxations at each charge, in r²SCAN at the searches' cutoff, in our DFT code, 2 runs (109 atoms): 111 to 159 s each on one H100.", "relaxations at each charge, in r²SCAN at the searches' cutoff, in our DFT code, 6 runs (109 atoms): 186 to 853 s each on 4 vCPUs (AMD EPYC 9755).", "single points in r²SCAN, then r²SCAN+rVV10, then PBEsol, with the search for lower states, in our DFT code, 6 runs (108 to 109 atoms): 96 to 528 s each on 8 vCPUs (AMD EPYC, AMD EPYC 9755).", "single points in HSE06, then DD-PBE0, with the search for lower states, in our DFT code, 2 runs (108 atoms): 19 to 23 s each on one H200.", "relaxations of the film with the guest taken out, in r²SCAN at the searches' cutoff, in our DFT code, 2 runs (108 atoms): 325 to 425 s each on 4 vCPUs (AMD EPYC 9755).", "single points in r²SCAN, with the search for lower states, in our DFT code, 2 runs (108 atoms): 84 to 107 s each on 8 vCPUs (AMD EPYC 9755).", "single points in HSE06, then DD-PBE0, with the search for lower states, in our DFT code, 4 runs (109 atoms): 31 to 48 s each on one H100.", "the free atom in r²SCAN, in our DFT code (1 atoms): 38 s on 8 vCPUs (AMD EPYC).", "the free atom in r²SCAN+rVV10, in our DFT code (1 atoms): 64 s on 8 vCPUs (AMD EPYC).", "the free atom in PBEsol, in our DFT code (1 atoms): 25 s on 8 vCPUs (AMD EPYC).", "the free atom in HSE06, in our DFT code (1 atoms): 30 s on 8 vCPUs (AMD EPYC).", "the free atom in DD-PBE0, in our DFT code (1 atoms): 39 s on 8 vCPUs (AMD EPYC 9755).", "the guest's own crystal, relaxed in r²SCAN, in our DFT code (2 atoms): 23 s on 8 vCPUs (AMD EPYC).", "the guest's own crystal, relaxed in r²SCAN+rVV10, in our DFT code (2 atoms): 21 s on 8 vCPUs (AMD EPYC).", "the guest's own crystal, relaxed in PBEsol, in our DFT code (2 atoms): 15 s on 8 vCPUs (AMD EPYC)."]}